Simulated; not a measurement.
{"fragment": "CH2CHCCH", "formula": "C4H4", "face": "Ti₅Si₃(0001)", "about": "Part of a network of reactions for the thermal atomic layer deposition of Ti5Si3 on itself. The slab was cut from the crystal at rev-vdW-DF2's lattice (a = 7.444, c = 5.105 Å), and is 7.7 Å thick, with its lowest 53% of atoms held and Si and Ti outermost. In rev-vdW-DF2 it had the lowest surface energy of 13 endings of 3 low-index faces that aren't polar, each in its smallest cell, at chemical potentials midway between those of the film's equilibria with its two neighbouring solids. It's a magnet in rev-vdW-DF2, with up to 0.3 μB on an atom, and the learned potentials that proposed its structures take no spin. In rev-vdW-DF2's tests of this slab with Cl, CO and an adatom, a finer k-mesh than the energies' moved an energy of adsorption by up to 0.005 eV (0.2%), and more held layers by 0.08 eV (3.8%), where the percentages are of those energies' mean size. The moments lie in the slab's held underside, and the calculated crystal has none. They vary by a few μB a cell with the method and the k-mesh, at little cost in energy. r²SCAN+rVV10 would make the clean slab a stronger magnet, and 10 meV an atom lower than without spin, but that state isn't used.", "method": "Plane-wave PAW DFT. rev-vdW-DF2 made the structures and vibrations, from starts that learned potentials proposed, and r²SCAN+rVV10, optB88-vdW and RPBE are single points on those structures. optB88-vdW is close kin to rev-vdW-DF2, so their agreement shows little, and RPBE has no dispersion, so it binds large fragments too weakly. A star marks what is adsorbed. Each fragment is alone in its cell on a clean face, where a film that grows is crowded and rough. Energies are electronic, with no zero-point energy unless they say so. The slab is Ti54Si36, with its lowest 48 atoms held, in a cell of 1.44 nm² by 25 Å, with a dipole correction. Its k-mesh is 2×2 shifted for structures and 3×3 shifted for energies, which are extrapolated from a Gaussian smearing of 0.2 eV. Each energy had a search for lower electronic states. rev-vdW-DF2's also tested for a magnet, and the other methods have spin only where it found one. Free molecules and solids were relaxed in rev-vdW-DF2 too, in cells and meshes of their own, and each method has one cutoff for them and the slab. Atoms count as bonded within 1.22 times the sum of their covalent radii plus 0.1 Å, and hollows of different stacking aren't told apart. Wavenumbers are with the slab held still, so by the reduced mass the stretch of a bond to one of its atoms is too low, by up to about half where that atom is much the lighter.", "search": "The learned potential PET-MAD relaxed 112 starts, which were made by docking it at random sites. It then tried 64 changes to the lowest. Another learned potential relaxed 144 more starts. DFT relaxed 4 of the proposed structures.", "known_errors": ["Against 9 binding energies of H, O and small molecules on Ru, Rh and Ir, derived from measurements, the mean absolute error was 0.33 eV (29% of the mean size) in rev-vdW-DF2, 0.49 (43%) in r²SCAN+rVV10, 0.33 (29%) in optB88-vdW and 0.29 (25%) in RPBE. In rev-vdW-DF2, all of them were too strong. RPBE's error is mostly that of NH₃ and two alkanes, which it binds too weakly or not at all. In rev-vdW-DF2, 7 differences between them of over 0.2 eV (0.61 on average) were 25% off, and 100% had the right sign. So rev-vdW-DF2 missed our pass mark (0.2 eV and 25%, with differences under 50% off and 85% right in sign). Trends between faces are barely tested. No measured case had a halogen, a precursor or a large ligand, or was on Mo or a compound.", "A random 75 early fragments were searched again, about three times as hard and from another seed. In rev-vdW-DF2 that found a state over 0.1 eV lower (3% of a mean formation energy) in 6 of them, by at most 0.8 eV. The larger ones among them had had about 50 to 65 starts on PET-MAD, where later ones have 112."], "first_starts_that_became_something_else_on_PET-MAD": {"CH2CHCC* + H*": 2, "CHCHCCH* + H*": 1}, "adsorption_energy_eV": {"reaction": "CH2CHCCH(g) → CH2CHCCH*", "rev-vdW-DF2": -4.69, "r²SCAN+rVV10": -4.95, "optB88-vdW": -4.54, "RPBE": -3.41, "range": "1.54 eV, 35% of their mean size (0.41 eV without RPBE)", "signs": "agree"}, "formation_energy_eV": {"reaction": "4 CH4(g) → CH2CHCCH* + 6 H2(g)", "rev-vdW-DF2": 2.21, "r²SCAN+rVV10": 2.68, "optB88-vdW": 2.25, "RPBE": 3.71, "range": "1.50 eV, 55% of their mean size (0.47 eV without RPBE)", "signs": "agree"}, "desorption": {"about": "Whole, by detailed balance with an ideal gas, assuming that every collision sticks with no barrier, on 15 sites a nm². It may react sooner. The adsorbate's atoms vibrate harmonically on a rigid slab, with imaginary modes and those under 50 cm⁻¹ raised to that, which understates the entropy of what is loosely bound.", "°C": [200, 300, 400], "rev-vdW-DF2_zero_point_change_on_adsorbing_eV": 0.06, "free_energy_of_adsorption_at_10_Pa_eV": {"rev-vdW-DF2": [-3.22, -2.92, -2.62], "r²SCAN+rVV10": [-3.49, -3.19, -2.89], "optB88-vdW": [-3.08, -2.78, -2.48], "RPBE": [-1.95, -1.65, -1.35]}, "log10_rate_constant_per_s": {"rev-vdW-DF2": [-30.3, -21.7, -15.7], "r²SCAN+rVV10": [-33.1, -24.0, -17.6], "optB88-vdW": [-28.7, -20.4, -14.6], "RPBE": [-16.7, -10.5, -6.1], "range": [16.4, 13.5, 11.5], "range_without_RPBE": [4.4, 3.6, 3.0]}}, "in_rev-vdW-DF2": {"bonded": "C to 1 Si and 2 Ti; C to 3 Ti; C to 1 Ti (×2)", "bonds_to_the_slab_Å": {"C1–Si(s)": [1.94], "C1–Ti(s)": [2.24, 2.27], "C3–Ti(s)": [2.16, 2.19, 2.28], "C4–Ti(s)": [2.39], "C6–Ti(s)": [2.48]}, "own_bonds_Å": {"C1–H2": 1.1, "C1–C3": 1.42, "C3–C4": 1.46, "C4–H5": 1.1, "C4–C6": 1.37, "C6–H7": 1.09, "C6–H8": 1.09}, "bader_charge_e": -1.77, "bader_charges_e": {"C1": -0.97, "H2": 0.05, "C3": -0.72, "C4": -0.08, "H5": 0.04, "C6": -0.18, "H7": 0.05, "H8": 0.05}, "work_function_eV": {"clean": 4.54, "with_it": 4.27}, "d_band_centre_of_the_bonded_atoms_when_clean_eV": 0.95, "moment_of_the_cell_μB": {"clean": 2.07, "with_it": 1.19}, "largest_move_of_a_slab_atom_Å": 0.24, "wavenumbers_cm-1": "118 188 256 277 320 358 393 529 584 689 733 820 891 923 1057 1115 1247 1272 1377 1507 2975 2997 3027 3127", "poses_and_their_eV_above_it_on_the_structures_mesh": [["C to 1 Si and 2 Ti; C to 3 Ti; C to 1 Ti (×2)", 0.0], ["C to 1 Si and 2 Ti; C to 3 Ti; C to 1 Ti; H to 1 Ti", 0.31], ["C to 3 Ti; C to 1 Si and 2 Ti; C to 1 Ti (×2)", 0.38], ["C to 1 Si and 2 Ti; C to 3 Ti; C to 2 Ti; C to 1 Ti", 0.42]], "structure_Å": "C1 0.00 0.00 1.31; H2 -0.05 0.43 2.32; C3 0.07 -1.41 1.16; C4 -0.34 -2.39 2.16; H5 -1.31 -2.22 2.65; C6 0.30 -3.58 2.37; H7 1.35 -3.72 2.08; H8 -0.16 -4.37 2.97; Ti(s) -1.58 -0.57 -0.17; Ti(s) 1.63 -0.60 -0.15; Si(s) 0.04 1.40 -0.04; Ti(s) 0.02 -3.19 -0.07"}, "doubts": ["Some of these results are doubtful; see the notes after them."], "notes_on_the_results": {"doubts": ["It has no spin in r²SCAN+rVV10, which would make the slab a stronger magnet. Its energy includes rev-vdW-DF2's change with spin less the clean slab's, of -0.02 eV.", "It had the program's warning on its electronic state: unconfirmed state."]}, "run_times": ["a search for a fragment's poses with the learned potential PET-MAD (98 atoms): 581 s on 16 vCPUs (Intel Xeon).", "relaxations with a learned potential, and not DFT (98 atoms): 41 s on one shared H100.", "rev-vdW-DF2 relaxation of a slab, 5 runs (90 to 98 atoms): 360 to 1,134 s each on 16 vCPUs (AMD EPYC, Intel Xeon).", "rev-vdW-DF2 single point on a slab, with a search for lower electronic states, 5 runs (90 to 98 atoms): 38 to 9,352 s each on 16 vCPUs (AMD EPYC, Intel Xeon).", "r²SCAN+rVV10 single point on a slab, with a search for lower electronic states, 2 runs (90 to 98 atoms): 334 to 386 s each on 16 vCPUs (Intel Xeon).", "optB88-vdW single point on a slab, with a search for lower electronic states, 2 runs (90 to 98 atoms): 889 to 1,733 s each on 16 vCPUs (AMD EPYC, Intel Xeon).", "RPBE single point on a slab, with a search for lower electronic states, 2 runs (90 to 98 atoms): 863 to 1,175 s each on 16 vCPUs (AMD EPYC).", "rev-vdW-DF2 force constants of an adsorbate by finite differences in the DFT code, 2 runs (98 atoms): 1,282 to 2,979 s each on 16 vCPUs (AMD EPYC, Intel Xeon)."]}